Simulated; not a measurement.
{"formula": "LaOF", "space_group": "P4/nmm", "property": "quasiparticle band gap", "method": {"name": "G₀W₀ from r²SCAN with the DFT code's correction for the incomplete basis and the self-energy's off-diagonal terms, without phonons or spin–orbit coupling, but for the values that name the coupling", "program": "The DFT code, with the basis correction and the off-diagonal terms from", "known_error": "In our tests on 3 compounds of La or Th, G₀W₀ from r²SCAN with the basis correction and the off-diagonal terms missed 3 measured band gaps by 0.4 eV on average (by 7% in the median) and by 0.6 at worst, and was always too wide. Spin–orbit coupling was included in those tests."}, "notes": ["The quasiparticles' weights and the gaps between the same states are interpolated between the mesh's points, where other states can leak into them, and so are only rough.", "For the gap with spin–orbit coupling, each band edge is moved as the coupling moves it in r²SCAN.", "Excitons absorb light below this gap: by some tens of meV in a covalent semiconductor, by up to several tenths of an eV in an oxide, and by 1 to 4 eV where molecular ions or separate groups, such as NO₂⁻ or VO₄³⁻, hold them.", "Coordinates of k are in the reciprocal axes of the conventional cell."], "caution": "Some of these results are doubtful; see the notes after them.", "structure": {"origin_choice": 2, "cell": {"a": 4.076, "c": 5.827}, "sites": [["La", "2c", 0.25, 0.25, 0.2156], ["O", "2a", 0.75, 0.25, 0], ["F", "2b", 0.75, 0.25, 0.5]], "relaxed_in": "r²SCAN", "starting_structure": "a calculated one from the Materials Project"}, "values": {"band_gap_eV": 7.06, "gap_type": "indirect", "valence_top_at": "near k = (0.27, 0.27, 0.46)", "conduction_bottom_at": "M", "least_direct_gap_eV": 7.18, "least_direct_gap_at": "near k = (0.36, 0.36, 0.3)", "numerical_error_eV": 0.26, "quasiparticle_weight_at_valence_top": 0.77, "quasiparticle_weight_at_conduction_bottom": 0.82, "gap_between_the_same_states_in_r²SCAN_eV": 5.17, "gap_between_the_same_states_with_bare_exchange_eV": 15.8, "band_gap_with_spin_orbit_eV": 7.06, "least_direct_gap_with_spin_orbit_eV": 7.18}, "ground_state": {"method": "r²SCAN", "program": "dft", "energy_above_hull_meV_per_atom": 0, "band_gap_eV": 5.05, "magnetic_order": "none"}, "notes_on_the_results": {"notes": ["In r²SCAN the conduction-band bottom is at a point near k = (0.43, 0.43, 0.5), where G₀W₀'s band is too near its own bottom to tell which is lower.", "In r²SCAN, G₀W₀'s two edge states come out about 0.1 eV farther apart than r²SCAN's own band edges, either because they are other states or because their levels are interpolated.", "On 64 k-points, with the screening and the empty bands cut off at 100 eV, G₀W₀'s gap is an unconverged 7.22 eV between the two states that form the edges with the basis correction, but before the bands mix. Extrapolating the mesh, from 32 and 64 points, changes that by 0.00 eV. The DFT code's own correction for the incomplete basis, taken from two further runs on that finer mesh, one without it and one with it and with the program's own choice of bands and screening cutoff, changes it by +0.16 eV. The self-energy's off-diagonal terms, which let the bands mix, are from one more run on that mesh, with more bands, and change the gap by −0.32 eV. An edge lies between the mesh's points, where the correction is interpolated. The numerical error is about ±0.26 eV, mostly from the basis. The basis's share of that error isn't measured for this crystal, but is taken as 40% of the correction, and at least 0.25 eV. That of the mixing is taken as 1% of the gap.", "r²SCAN can mix the empty f levels of La with the d levels, which the off-diagonal terms can undo.", "The weights Z, the gaps between the same states and any remark on the bands' order are for the states before they mix.", "The compact f levels of La converge very slowly with the basis in GW, so where they form a band edge, the gap rests on the DFT code's correction for that basis, and may be off by a few tenths of an eV.", "Spin–orbit coupling changes r²SCAN's gap by under 0.02 eV.", "The quasiparticle equation is linearised, but for the off-diagonal terms' effect, which is the difference between its roots with and without them. The weights Z are from the runs without the basis correction.", "The DFT code gives the quasiparticle levels and their correction for the basis, and our own scripts extrapolate them in k-points and interpolate them onto a denser mesh of k-points."]}, "run_times": {"this_property": ["G₀W₀@r²SCAN quasiparticle energies with their ground state, 2 runs (6 atoms, 244 bands, 100 eV screening cutoff): 23 s (32 k-points) and 52 s (64 k-points) on 4 vCPUs (Intel Xeon).", "r²SCAN single point with band energies, 2 runs (6 atoms, 96 k-points): 6 s (bands at 4 k-points) and 7 s (bands at 11 k-points) on 4 vCPUs (Intel Xeon).", "G₀W₀@r²SCAN quasiparticle energies without the basis correction, with their ground state (6 atoms, 64 k-points, 244 bands, 100 eV screening cutoff): 5.2 min on 4 vCPUs (Intel Xeon).", "G₀W₀@r²SCAN quasiparticle energies with the basis correction, with their ground state (6 atoms, 64 k-points, 203 bands, 101 eV screening cutoff): 2.0 min on 4 vCPUs (Intel Xeon).", "G₀W₀@r²SCAN quasiparticle energies with the basis correction and off-diagonal terms, with their ground state (6 atoms, 64 k-points, 233 bands, 101 eV screening cutoff): 5.2 min on 4 vCPUs (Intel Xeon).", "r²SCAN+SOC single point with band energies (6 atoms, 96 k-points, with a search for the band edges over many further k-points): 6 s on 16 vCPUs (Intel Xeon).", "Together these used 57 vCPU-minutes."]}}